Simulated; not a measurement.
{"material": "amorphous Si₆₉Sr₃₁ oxide", "family": "silicate glasses and oxynitrides", "design": {"base": "Si", "second": "Sr", "second_percent": 31, "third": null, "third_percent": 0, "fourth": null, "fourth_percent": 0, "nitrogen": 0}, "nominal_atomic_percent": {"O": 62.83, "Si": 25.65, "Sr": 11.52}, "method": "One cell of this glass, which learned potentials quenched from the melt and DFT then relaxed. One cell's values scatter about the glass's. Springs kept the hot anions from pairing. So fast a quench leaves more disorder than a real glass has, and the composition may really crystallise or unmix. VASP then calculated the cells in r²SCAN+rVV10 at one k-point, without spin. A cell counts as relaxed if no force is over 0.15 eV/Å. A learned potential proposes how the ions follow a strain or a field, and directions in which it slides are pinned. That can leave one cell's modulus a fifth too high. The moduli are Voigt's averages, an upper bound. Neighbours are counted within 1.32 times the cation's usual distance to its three nearest anions, and their means are over the cations. The mean bond length averages each kind of bond's median. The formation energy is from the elements' crystals and molecules, whose runs had their own cutoff and k-meshes, with no correction. The electrons' responses are plain r²SCAN's. The spectrum is of independent electrons on a finer mesh, with the empty bands raised by HSE06's shift. Tauc's line is fitted where α is 30,000 to 200,000 per cm, and no gap is given where it ends well below the cells' lowest transitions. The index is at 633 nm, from ε∞ in a finite field, with that spectrum's dispersion.", "check_against_measurements": {"summary": "Against measurements on dense films and bulk glasses of oxides and oxynitrides, this method's mean error, and its root-mean-square error in a change, were: density 1% low and 5% (45 cases); Young's modulus 18% low and 21% (29 cases); index 1% high and 3% (34 cases); dielectric constant κ 3% low and 37% (76 cases); Tauc gap 13% low and 23% (31 cases, and 1 with no value). Over amorphous materials of all sorts, they were 1% high and 2% for 50 bond lengths, and 1% high and 13% for 53 coordination numbers. No formation energy or thermal conductivity was compared.", "properties": {"density": {"bar": "met", "least_change_taken_as_resolved": "12%"}, "Young's modulus": {"bar": "missed, with an error in a change of 21% (23% among films), against a bar of 11% and 64% for predicting no change", "least_change_taken_as_resolved": "26%"}, "refractive index": {"bar": "missed, with an error in a change of 4.1% among films, against a bar of 3.5% and 19% for predicting no change", "least_change_taken_as_resolved": "7%"}, "dielectric constant κ": {"bar": "missed, with an error in a change of 37% (45% among films), against a bar of 15% and 90% for predicting no change", "least_change_taken_as_resolved": "57%"}, "Tauc gap": {"bar": "missed, with an error in a change of 23%, against a bar of 9% and 39% for predicting no change", "least_change_taken_as_resolved": "26%"}, "mean bond length": {"bar": "missed, with an error in a change of 2.7% among films, against a bar of 2% and 22% for predicting no change", "least_change_taken_as_resolved": "4%"}, "mean coordination number": {"bar": "missed, with an error in a change of 13% (15% among films), against a bar of 10% and 69% for predicting no change", "least_change_taken_as_resolved": "17%"}}}, "atoms_in_the_cell": {"O": 63, "Si": 26, "Sr": 11}, "density_g_per_cm3": 3.1, "youngs_modulus_gpa": 68.041, "mean_coordination": 4.838, "mean_bond_length_angstrom": 2.033, "formation_energy_ev_per_atom": -3.11, "bulk_modulus_gpa": 52.636, "shear_modulus_gpa": 26.484, "failures": [], "structure_from_the_learned_potential": {"cubic_cell_side_angstrom": 11.339, "positions_angstrom": {"O": [[4.066, 0.067, 0.9], [2.724, 5.134, 0.64], [1.413, 0.511, 0.62], [11.009, 5.306, 2.179], [2.598, 7.11, 2.311], [4.031, 8.98, 10.832], [10.711, 5.666, 9.775], [7.396, 5.101, 1.236], [1.984, 9.522, 7.393], [3.655, 4.088, 9.75], [1.826, 5.297, 5.442], [7.84, 3.827, 8.079], [4.576, 9.538, 4.2], [9.099, 2.902, 5.923], [4.419, 5.551, 5.109], [3.548, 0.042, 8.746], [1.061, 10.679, 9.568], [3.415, 3.118, 5.36], [4.668, 5.381, 7.709], [6.675, 7.745, 1.688], [8.312, 7.94, 10.938], [8.335, 1.567, 8.968], [10.695, 10.248, 0.27], [3.048, 4.566, 3.181], [6.531, 2.592, 6.065], [0.343, 2.693, 6.287], [9.337, 3.218, 1.606], [7.695, 8.45, 7.955], [4.389, 0.45, 5.607], [7.873, 3.084, 10.869], [6.821, 6.181, 3.648], [11.278, 0.436, 5.209], [5.046, 8.685, 8.452], [4.926, 5.837, 1.85], [10.655, 1.108, 10.358], [1.16, 4.675, 8.04], [10.887, 3.262, 3.888], [8.837, 4.588, 3.662], [5.882, 2.001, 9.132], [5.915, 7.363, 6.328], [6.817, 2.529, 1.957], [11.331, 8.305, 1.91], [6.826, 10.124, 0.664], [10.567, 10.784, 2.859], [1.633, 0.67, 7.231], [0.826, 7.087, 7.044], [2.804, 1.134, 2.874], [9.107, 7.06, 4.596], [2.619, 7.594, 9.041], [10.498, 3.185, 8.853], [6.555, 11.316, 4.151], [3.332, 7.416, 6.538], [10.734, 5.038, 6.013], [4.782, 6.558, 10.05], [6.281, 4.522, 9.712], [8.825, 9.237, 1.914], [3.08, 2.507, 0.523], [9.096, 10.346, 4.992], [1.153, 3.788, 10.487], [0.367, 9.303, 4.715], [10.376, 0.812, 7.699], [6.196, 9.945, 6.348], [7.658, 5.133, 5.895]], "Si": [[6.484, 6.151, 2.056], [7.765, 3.489, 1.095], [2.68, 3.806, 11.033], [3.318, 5.724, 2.059], [0.216, 1.135, 6.633], [0.349, 11.316, 10.89], [7.14, 2.971, 9.377], [7.677, 3.615, 6.478], [9.924, 1.695, 9.051], [0.818, 5.485, 6.703], [10.445, 9.579, 1.73], [2.127, 10.865, 8.349], [10.605, 10.423, 4.502], [2.852, 1.028, 1.278], [4.608, 6.417, 6.438], [5.356, 10.654, 5.043], [0.159, 4.362, 9.324], [10.543, 3.488, 5.453], [3.148, 4.553, 4.808], [10.098, 4.139, 2.723], [4.861, 5.112, 9.329], [6.265, 8.613, 7.357], [2.158, 7.923, 7.517], [7.676, 8.761, 0.761], [8.179, 5.783, 4.497], [4.127, 7.991, 9.638]], "Sr": [[8.366, 6.411, 9.187], [7.488, 8.721, 4.222], [7.962, 0.464, 6.603], [2.345, 10.88, 4.641], [8.031, 0.44, 2.233], [0.263, 7.049, 3.93], [5.03, 2.171, 3.743], [5.358, 11.156, 10.282], [0.6, 6.613, 0.38], [4.311, 9.093, 1.785], [4.186, 2.112, 7.412]]}}, "structure_relaxed_by_dft": {"cubic_cell_side_angstrom": 11.312, "positions_angstrom": {"O": [[4.065, 0.069, 0.954], [2.706, 5.126, 0.625], [1.413, 0.506, 0.626], [11.0, 5.303, 2.159], [2.6, 7.098, 2.312], [4.007, 8.974, 10.813], [10.691, 5.654, 9.753], [7.4, 5.099, 1.225], [1.981, 9.508, 7.363], [3.65, 4.078, 9.719], [1.816, 5.283, 5.418], [7.827, 3.81, 8.051], [4.563, 9.502, 4.203], [9.072, 2.881, 5.88], [4.407, 5.535, 5.073], [3.559, 0.029, 8.726], [1.061, 10.653, 9.548], [3.403, 3.103, 5.352], [4.669, 5.38, 7.681], [6.652, 7.732, 1.669], [8.352, 7.905, 10.939], [8.301, 1.553, 8.956], [10.663, 10.223, 0.269], [3.03, 4.54, 3.158], [6.506, 2.567, 6.052], [0.345, 2.693, 6.278], [9.323, 3.2, 1.604], [7.665, 8.424, 7.967], [4.366, 0.449, 5.601], [7.876, 3.091, 10.833], [6.816, 6.166, 3.63], [11.249, 0.435, 5.209], [5.004, 8.648, 8.416], [4.918, 5.806, 1.836], [10.633, 1.12, 10.345], [1.16, 4.664, 8.016], [10.888, 3.244, 3.867], [8.848, 4.586, 3.654], [5.856, 2.002, 9.124], [5.906, 7.357, 6.29], [6.797, 2.531, 1.944], [0.01, 8.295, 1.918], [6.835, 10.107, 0.652], [10.547, 10.772, 2.859], [1.633, 0.686, 7.238], [0.809, 7.076, 7.019], [2.766, 1.165, 2.89], [9.09, 7.059, 4.599], [2.593, 7.576, 9.019], [10.459, 3.181, 8.817], [6.536, 11.286, 4.145], [3.318, 7.398, 6.508], [10.694, 5.029, 5.99], [4.758, 6.546, 10.037], [6.277, 4.521, 9.681], [8.807, 9.213, 1.934], [3.086, 2.496, 0.517], [9.072, 10.31, 4.987], [1.15, 3.744, 10.444], [0.38, 9.28, 4.703], [10.344, 0.806, 7.687], [6.18, 9.93, 6.349], [7.63, 5.113, 5.87]], "Si": [[6.472, 6.139, 2.04], [7.758, 3.484, 1.084], [2.672, 3.791, 11.0], [3.307, 5.704, 2.045], [0.216, 1.138, 6.628], [0.347, 11.293, 10.867], [7.125, 2.963, 9.352], [7.655, 3.596, 6.452], [9.892, 1.69, 9.036], [0.807, 5.472, 6.679], [10.422, 9.562, 1.734], [2.129, 10.839, 8.333], [10.582, 10.397, 4.499], [2.838, 1.034, 1.294], [4.601, 6.406, 6.401], [5.338, 10.626, 5.045], [0.156, 4.346, 9.295], [10.522, 3.477, 5.428], [3.134, 4.534, 4.785], [10.101, 4.125, 2.705], [4.853, 5.107, 9.301], [6.243, 8.591, 7.347], [2.145, 7.907, 7.488], [7.677, 8.738, 0.762], [8.172, 5.774, 4.486], [4.099, 7.977, 9.621]], "Sr": [[8.35, 6.386, 9.174], [7.451, 8.7, 4.217], [7.944, 0.452, 6.584], [2.335, 10.868, 4.631], [8.011, 0.441, 2.243], [0.273, 7.034, 3.926], [4.998, 2.149, 3.731], [5.338, 11.153, 10.292], [0.584, 6.619, 0.363], [4.294, 9.062, 1.798], [4.176, 2.101, 7.402]]}}, "run_times": ["melt and quench on the learned potential PET-MAD-S 1.6 (with VASP's single points, to correct its pressure), 6 runs (100 to 102 atoms): 5,962 to 6,196 s each on 4 vCPUs (AMD EPYC).", "r²SCAN+rVV10 relaxation in VASP, 6 runs (100 to 102 atoms): 303 to 1,283 s each on 16 vCPUs (AMD EPYC, Intel Xeon).", "r²SCAN response to a field in VASP, 4 runs (100 to 102 atoms): 1,185 to 3,028 s each on 16 vCPUs (AMD EPYC, Intel Xeon).", "r²SCAN+rVV10 force constants in VASP, 4 runs (100 to 102 atoms): 471 to 760 s each on 16 vCPUs (AMD EPYC).", "r²SCAN+rVV10 elastic constants in VASP, 6 runs (100 to 102 atoms): 762 to 1,230 s each on 16 vCPUs (AMD EPYC, Intel Xeon).", "HSE06 levels in VASP, 4 runs (100 to 102 atoms): 155 to 210 s each on 16 vCPUs (AMD EPYC).", "r²SCAN optical spectrum in VASP, 4 runs (100 to 102 atoms): 472 to 1,194 s each on 16 vCPUs (AMD EPYC, Intel Xeon).", "r²SCAN response to a field in VASP (again, by damped steps, as the Born charges had missed their sum rule), 3 runs (100 to 102 atoms): 1,812 to 3,023 s each on 16 vCPUs (AMD EPYC)."]}